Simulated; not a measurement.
{"series": "The residual resistivity of amorphous Ti–Al–N with Ti:Al about 4:1", "what_changes": "the share of N", "about": "These values are gathered from the members' own records, and the series may have further members that aren't given here. A pair of members is compared in the methods that have both. The methods disagree on it if two put it in opposite orders, each by more than any stated margin, and it's otherwise too close to tell if one is within that margin. Signs are counted likewise. A percentage is null where the mean size is within the margin. Agreement between methods doesn't show that they're right.", "quantities": [{"quantity": "the residual resistivity, in µΩ·cm", "methods_and_checks": ["The Kubo–Greenwood formula on plane-wave DFT in VASP, with our own extrapolation from an added scattering rate η to none, in three glasses of about 140 atoms that a learned potential quenched, with their atoms at rest after relaxations by a learned potential and then PBEsol. The cells' scatter leaves a value unsure by several per cent or more, in all the methods alike, so close members' order is unsure. We haven't tested the size of the glass's cell, or the speed of its quench. This method missed its lab check on glasses. r²SCAN (or PBEsol, for one with moments) was off by a factor of 1.5 on average, where our limit for passing is 1.35, against the measured resistivities of 14 amorphous alloys of transition metals with Si, Al or N. It was too low for 12 of them, and sevenfold too low for the richest in Si. It also put two of Ti with Si in the wrong order, among three pairs that differ only in composition. All were of two elements, only one had N, and none had Cu, Ru, Rh, Ir, B, C, O or two transition metals."], "members": [{"member": "10.0 at.% N", "note": "A glass has some crystalline order, by its bonds' orientations or its Bragg peaks.", "r²SCAN": 201.0, "PBEsol": 184.0, "LDA": 179.0}, {"member": "25.0 at.% N", "note": "A glass began to crystallise in its first quench, and was cooled again faster.", "r²SCAN": 223.0, "PBEsol": 208.0, "LDA": 205.0}, {"member": "40.0 at.% N", "note": "A glass began to crystallise in its first quench, and was cooled again faster.", "r²SCAN": 243.0, "PBEsol": 230.0, "LDA": 228.0}], "agreement": {"margin": 10.0, "all methods": {"on_each_member's_sign": {"agree": 3, "disagree": 0}, "on_each_pair's_order": {"agree": 3, "disagree": 0}}, "PBEsol against r²SCAN": {"on_each_member's_sign": {"agree": 3, "disagree": 0}, "on_each_pair's_order": {"agree": 3, "disagree": 0}, "mean_difference": -15.0, "mean_absolute_difference_as_percent_of_the_mean_size": 6.7, "mean_absolute_difference_in_changes_between_members_as_percent_of_their_mean_size": 9.5}, "LDA against r²SCAN": {"on_each_member's_sign": {"agree": 3, "disagree": 0}, "on_each_pair's_order": {"agree": 3, "disagree": 0}, "mean_difference": -18.3, "mean_absolute_difference_as_percent_of_the_mean_size": 8.2, "mean_absolute_difference_in_changes_between_members_as_percent_of_their_mean_size": 16.7}}}]}